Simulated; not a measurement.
{"formula": "Fe2Pd3Pt2", "space_group": "Cmmm", "property": "orbital make-up of the electronic states", "method": {"name": "r²SCAN, with Löwdin's projections of the states", "program": "our DFT code", "known_error": "In our tests on 61 crystals, our DFT code and VASP agreed within 0.05 eV on a centre and 1 point on a share nine times in ten, but another choice of orbitals often changes a share by 10 to 60% of itself, and typically moves a centre by 0.1 eV, or by 0.3 for an early metal's d and 0.7 for a metal's p."}, "notes": ["Our DFT code projects the states on free atoms' orbitals, made orthogonal by Löwdin's method, and our own script averages over energy, so counts and shares are approximate.", "A shell's centre is the mean energy of the middle 80% of its filled states, over all its element's atoms, and its marks are the means around their 10% and 90% points. Its count includes its share of the bonds, so a formally empty shell has one too.", "Energies are from the Fermi level, and states are counted down to −12 eV. A shell may have gaps between its marks, so its centre is a mean and needn't be a level. Weight in a distant band can pull a mark far out, and the centre too.", "Densities of states are of both spins, and are converged to about 5%, except beside narrow peaks and in dips. Those at the Fermi level are averaged over about 0.1 eV, so beside a steep edge they take in its tail.", "The rest of the states lies in shells that aren't named, such as most elements' outer s, or in no orbital, as between the atoms. Most metals' empty p shells aren't projected on, so their neighbours' counts and shares take in part of that weight.", "These states are calculated without spin–orbit coupling, which would split Pt 5d.", "The remaining notes are on the crystal's structure and ground state.", "r²SCAN puts the magnetic metals Cr, Fe and Co too low in energy beside many of their compounds, so one that has been made can seem unstable, most of all where that element is among its competing phases.", "r²SCAN can give a metal moments that are too large, or that the real one lacks, and can choose the wrong order."], "structure": {"cell": {"a": 2.726, "b": 27.305, "c": 2.74}, "sites": [["Fe", "4i", 0, 0.1409, 0], ["Pd", "2a", 0, 0, 0], ["Pd", "4j", 0, 0.4251, 0.5], ["Pt", "4j", 0, 0.2939, 0.5]], "relaxed_in": "r²SCAN", "starting_structure": "a calculated one from the Alexandria database"}, "values": {"filled_shells": {"Fe 3d": {"electrons_per_atom": 6.5, "centre_eV": -3.49, "lower_mark_eV": -5.6, "upper_mark_eV": -0.8}, "Pd 4d": {"electrons_per_atom": 9.3, "centre_eV": -2.79, "lower_mark_eV": -4.8, "upper_mark_eV": -0.8}, "Pt 5d": {"electrons_per_atom": 9.0, "centre_eV": -3.43, "lower_mark_eV": -5.8, "upper_mark_eV": -1.1}}, "states_at_the_fermi_level_per_eV_per_atom": 0.63, "mean_states_per_eV_per_atom_in_ranges_from_the_fermi_level": {"−1.5 to 0 eV": 1.23, "−0.3 to 0 eV": 0.76, "0 to 0.3 eV": 0.61, "0 to 1.5 eV": 0.68}, "shares_at_the_fermi_level_percent": {"Fe 3d": 37, "Pd 4d": 29, "Pt 5d": 16, "the rest": 19}, "states_at_the_fermi_level_per_eV_per_atom_of_its_element": {"Fe 3d": 0.82, "Pd 4d": 0.42, "Pt 5d": 0.35}}, "ground_state": {"method": "r²SCAN", "program": "our DFT code", "energy_above_hull_meV_per_atom": 55, "magnetic_order": "antiferromagnetic"}, "notes_on_the_results": {"notes": ["Within 1.5 eV of the Fermi level the density of states, per eV and atom and averaged over about 0.1 eV, is highest (1.54) at −1.30 eV. Within 1.5 eV of the Fermi level it is lowest (0.59) at +0.40 eV."]}, "run_times": {"this_property": ["Our DFT code, r²SCAN single point with density of states, 2 runs (14 atoms, 1,728-point k-mesh for the density of states, spin-polarised): 82 s (507 k-points) and 2.0 min (1,140 k-points) on 16 vCPUs (AMD EPYC)."]}}